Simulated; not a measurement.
{"formula": "Ba2NiIrO6", "space_group": "Fm-3m", "property": "refractive index and optical absorption", "method": {"name": "r²SCAN+U by independent particles, moved to HSE06's gap, without excitons, local fields, phonons or spin–orbit coupling", "program": "dft", "known_error": "We have no test on magnets, and in our tests on 54 other crystals with direct gaps over 1.2 eV, it missed the refractive index measured below the gap by 3% on average."}, "notes": ["Spin–orbit coupling, which is left out, may change the gap and this spectrum.", "The onsets share the error of HSE06's gap. In our tests on 44 magnetic insulators of 3d metals, HSE06 missed the measured gap, mostly an edge of absorption, by 0.7 eV on average, and was usually too wide.", "The remaining notes are on the crystal's structure and ground state.", "With spin–orbit coupling a gap in r²SCAN+U is usually too narrow, so it needn't be nearer the real one than the gap without.", "The magnetic orders were compared without spin–orbit coupling, which is strong on Ir, and can change which is lowest.", "r²SCAN+U can choose the wrong magnetic order, or give one to a crystal that really has none."], "caution": "Some of these results are doubtful; see the notes after them.", "values": {"refractive_index_at_long_wavelengths": 2.53, "electronic_permittivity": 6.41, "refractive_index_at_589_nm": 3.21, "abbe_number": null, "onset_of_direct_absorption_at_1_per_μm_eV": 2.07, "onset_above_band_gap_eV": 0.13, "onset_of_direct_absorption_at_10_per_μm_eV": 2.38, "direct_absorption_at_589_nm_per_μm": 3.7, "efficiency_of_an_ideal_solar_cell_0.5_μm_thick_by_direct_absorption_percent": 20.0}, "structure": {"cell": {"a": 8.056}, "sites": [["Ba", "8c", 0.25, 0.25, 0.25], ["Ni", "4a", 0, 0, 0], ["Ir", "4b", 0.5, 0.5, 0.5], ["O", "24e", 0.2591, 0, 0]], "relaxed_in": "r²SCAN+U (U = 2.4 eV on Ni)", "starting_structure": "a calculated one from the Alexandria database"}, "ground_state": {"method": "r²SCAN+U", "program": "dft", "energy_above_hull_meV_per_atom": 0, "magnetic_order": "antiferromagnetic"}, "notes_on_the_results": {"notes": ["Every transition is moved up by 1.15 eV, which makes the least direct gap 1.94 eV, as in HSE06. That is also its band gap.", "The transition across r²SCAN+U's least direct gap is forbidden or nearly so: its Kane energy 2|p|²/m is under 0.01 eV. The first transition at that point whose mean Kane energy is 1 eV or more lies 2.00 eV higher.", "The polarisations' onsets lie close together: their spread, from where one reaches 1 per μm to where all do, is 0.04 eV.", "Up to 9 eV, the mean ε₂, smoothed, has peaks of 4.9 at 2.4 eV, 11 at 3.7 eV, 2.8 at 5.1 eV and 4.0 at 7.3 eV.", "Light of 589 nm lies above the direct gap, so the index there is the real part of a complex one, which we haven't tested and which can change fast with the wavelength. The mean index doesn't rise from 656 nm to 486, where it is 2.86 and 2.09, so it has no Abbe number.", "Sunlight (AM1.5G) offers 15.9 mA/cm² above the band gap of 1.94 eV, of which a film 500 nm thick on a mirror, with no reflection at its front, absorbs 13.3. With only the radiative loss of a perfect absorber with that gap, a film's efficiency would be 20.0%. That is as uncertain as the absorption near the edge.", "The shift exceeds the gap that it corrects, so the strength of the absorption near the edge is uncertain. Where that absorption is strong, the index is uncertain too, even at long wavelengths. In a magnet one shift for all transitions is crude, and those within an ion's own shell, which colour many such crystals, are missing. Its magnetic order, with its orbitals, has less symmetry than the given structure, and so adds to any difference between polarisations. Domains, or warmth, would average that part out. If p, d or f levels of Ir form a band edge, spin–orbit coupling mixes them, which can brighten a weak or forbidden transition, though not one that parity forbids.", "The order of its spins splits polarisations that the given structure makes alike, so the spread of the onsets is unsure, and the birefringence may owe something to that order.", "HSE06 can hold up moments and open a false gap in a compound of a 4d or 5d metal that is really a metal, as many ruthenates and molybdates are.", "The remaining notes are on the crystal's structure and ground state.", "In its magnetic order, a distortion shifts atoms by up to 0.01 Å, which is averaged out in the structure that is given.", "The ground state's band edges weren't searched for again with spin–orbit coupling, so its gap with that may be too wide.", "The crystal has moments on Ir, which has no U, and in our tests on such compounds the gap in r²SCAN+U was typically a third of HSE06's."]}, "run_times": {"this_property": ["HSE06 single point with band energies (40 atoms, 18 k-points, bands at 9 k-points, spin-polarised): 1.8 min on 32 vCPUs (AMD EPYC).", "r²SCAN+U single point with independent-particle optics, 2 runs (40 atoms, 108 k-points, spin-polarised): 80 s (1 k-point for the optics, 131 empty bands) and 75 min (195 empty bands) on 16 vCPUs (AMD EPYC).", "Together these used 21 vCPU-hours."]}}